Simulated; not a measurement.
{"property": "adsorption energy", "adsorbate": "SiMe2Cl2", "adsorbate_name": "dichlorodimethylsilane", "adsorbate_formula": "C2H6Cl2Si", "surface": "bare α-Al₂O₃(0001)", "series": ["Adsorption of the methylchlorosilanes on bare α-Al₂O₃(0001), changing the number of Cl", "Adsorption of SiMe2Cl2 on bare oxides, changing the oxide", "Adsorption of SiMe2Cl2 on α-Al₂O₃(0001), changing how the surface is ended"], "definition": "The energy of the slab with one adsorbate, less those of the relaxed clean slab and the free adsorbate, so that a negative one means binding. It has no zero-point, thermal or spin–orbit term.", "method": "Plane-wave PAW DFT, with a dipole correction and Gaussian smearing of 0.01 eV, extrapolated to none. r²SCAN+rVV10 relaxed the slabs at a cutoff of 570 eV with the Γ point. rev-vdW-DF2, RPBE-D3, HSE06-D3 and ωB97M-V are self-consistent single points on those structures, at 510 eV (570 for ωB97M-V). D3 is the dftd3 library's, with zero damping for RPBE and Becke–Johnson damping for HSE06. The free adsorbate is in a box, at Γ, relaxed from a conformer that the learned potential OrbMol chose. The DFT code's cutoffs are the middle of a smooth edge, and its single points have its search for lower electronic states. The slab's runs have no spin, and that with the adsorbate was tested for a magnetic state.", "slab": "The slab was cut from the bulk crystal, with 4 Al–O₃–Al layers, of which the lowest is held. Its back is bare and relaxed. Its cell has 56 Al and 84 O, and one adsorbate on one side, which is 0.73 per nm².", "search": "The learned potential PET-MAD with D3 and another learned potential proposed poses from 240 starts and 48 further moves. DFT took a few steps in 13 trials, and went on to relax 6. The search was for the whole molecule, and didn't look for its reactions, whose products may lie much lower. Starts were put in contact, so a barrier may lie between the gas and a structure here.", "known_errors": "Against 25 measured energies of small molecules on bare MgO, TiO₂ and ZnO, r²SCAN+rVV10 passed our check. It missed them by 0.12 eV on average (20% of their mean), always binding too strongly, and changes between like cases by 0.08 eV (23%). The other methods' errors in the energies were 9% in rev-vdW-DF2, 17% in RPBE-D3, 24% in HSE06-D3 and 19% in ωB97M-V. None of those adsorbates had Cl or Si, so this case counts as unchecked. In 76 adsorptions of molecules on silicon and, less often, its oxide and nitride, mostly weak ones, the mean differences from our values corrected to CCSD(T) were 8% (0.05 eV) for r²SCAN+rVV10, 10% for rev-vdW-DF2, 12% for ωB97M-V, 15% for RPBE-D3 and 17% for HSE06-D3. In 70 random cases, two searches that were at least as thorough as this one differed by over 0.05 eV in five (by up to 1.2 eV, or about 50%), and in a sixth only one of them found a minimum with the molecule whole. So a lower structure is missed in a few per cent or more. In 25 cases, 1.3 to 2 times the area moved the energy by 0.02 eV on average (1%), and 0.19 at most. In 27 cases on nine crystalline faces, a slab half as thick again moved it by 0.01 eV on average (1%) and 0.08 at most, but on rutile TiO₂(110) the thickness moved it by up to 0.3 eV (12%).", "adsorption_energy_eV": {"r²SCAN+rVV10": -1.08, "rev-vdW-DF2": -0.97, "RPBE-D3": -1.04, "HSE06-D3": -1.27, "ωB97M-V": -1.1}, "agreement": "The 5 functionals agree on the sign. They span 0.30 eV, or 28% of r²SCAN+rVV10's value.", "lower_product_from_another_start": {"about": "So in r²SCAN+rVV10 the whole adsorbate is at best metastable. The barrier to this wasn't calculated and may be high, and other products may lie lower.", "binding": "It is split into C2H6ClSi (bonded to the surface's O) and Cl (bonded to the surface's Al). Within the adsorbate 1 Si–Cl bond opened. Within the slab 3 Al–O bonds formed.", "energy_from_the_same_zero_eV": {"r²SCAN+rVV10": -2.11, "rev-vdW-DF2": -1.86, "RPBE-D3": -1.93, "HSE06-D3": -2.34, "ωB97M-V": -2.18}}, "log10_of_the_desorption_rate_per_s": {"about": "Only an estimate, which takes the binding energy for the barrier. Its prefactor of 1e16 per second is assumed, and could be off by two or three powers of ten. Each 0.1 eV of error in the energy is about another, and r²SCAN+rVV10 mostly binds too strongly, so the true rate is probably higher, and may lie outside the range. A reaction may come first.", "150 °C": {"r²SCAN+rVV10": 3, "range_over_the_functionals": [1, 4]}, "300 °C": {"r²SCAN+rVV10": 7, "range_over_the_functionals": [5, 7]}}, "in_r²SCAN+rVV10": {"geometry": {"about": "A bond here is a distance within 0.4 Å of the sum of two covalent radii, or 0.3 Å with H.", "binding": "1 of its Cl is bonded to 1 Al of the surface.", "bonds_to_the_surface": {"adsorbate Cl (which had bonds to 1 Si) to surface Al (which had bonds to 3 O)": {"ang": [2.38], "bond_index_ICOBI": [0.45]}}, "height_of_its_lowest_Cl_over_the_outermost_Al_and_O_ang": 2.75, "its_most_changed_bonds_free_and_adsorbed_ang": {"Si–Cl": [[2.059, 2.15], [2.058, 2.051]], "Si–C": [[1.847, 1.832], [1.848, 1.834]]}, "largest_move_in_the_slab_but_for_H_ang": {"Al": 0.28}, "shortest_distance_to_its_periodic_images_ang": 7.84}, "parts_of_the_energy_eV": {"straining_the_slab": 0.24, "straining_the_adsorbate": 0.09, "joining_the_two_in_those_shapes": -1.41}, "rVV10's_term_within_the_whole_eV": -0.35, "bader_charges_e": {"net_on_the_adsorbate's_atoms": 0.0, "at_its_closest_bonds_before_and_after": {"adsorbate Cl (which had bonds to 1 Si)": [-0.79, -0.81], "surface Al (which had bonds to 3 O)": [2.55, 2.56]}}, "dipole_of_the_free_adsorbate_debye": 2.35, "shift_of_the_vacuum_level_on_adsorption_eV": -0.17, "other_relaxed_structures": [{"binding": "Its C is near enough to the surface's Al for a long or partial bond.", "closest_bonds": ["adsorbate C (which had bonds to 3 H and 1 Si) to surface Al (which had bonds to 3 O), 2.48 Å"], "energy_from_the_same_zero_eV": -0.64}], "structure": {"about": "In Å, from the slab's nearest atom, with z along the outward normal.", "cell_ang": [[12.576, 0.0, 0.0], [-6.288, 10.891, 0.0], [0.0, 0.0, 28.0]], "adsorbate": ["Si 0.65 -2.90 3.62", "C 2.27 -3.60 3.16", "H 2.42 -3.55 2.07", "H 3.07 -3.03 3.64", "H 2.35 -4.64 3.48", "C 0.24 -1.19 3.09", "H 0.97 -0.49 3.51", "H -0.75 -0.91 3.43", "H 0.29 -1.12 2.00", "Cl 0.33 -3.12 5.64", "Cl -0.86 -4.19 2.79"], "nearest_atoms_of_the_slab": ["O 0.00 0.00 0.00", "Al -0.68 -4.08 0.42", "O 3.53 -3.97 0.00", "O 1.62 -2.03 0.02", "O -0.94 -2.44 -0.01", "O 0.87 -4.65 0.00", "Al 2.00 -3.56 -0.87", "O -1.96 -5.12 -0.02", "Al 0.22 -1.50 -1.15", "Al -1.58 0.60 0.09", "Al 3.82 -5.63 0.09", "Al 2.93 -0.96 0.01", "O 4.50 -1.55 0.00", "O 2.64 0.71 0.00", "Al 1.12 1.12 -0.86", "O 2.51 -6.69 0.01", "O -2.87 -0.49 0.00"]}}, "orbital_levels_from_the_vacuum_eV": {"about": "A thin slab's edges differ from a thick crystal's, and may be those of either face. An empty level within 1.2 eV of the vacuum is left out.", "r²SCAN+rVV10": {"clean_slab_over_the_whole_zone": {"highest_filled": -6.63, "lowest_empty": -1.29}, "free_adsorbate": {"highest_filled": -7.6}, "with_the_adsorbate_on_the_mesh": {"highest_filled": -6.44, "shares_of_those_on_the_adsorbate": [0.0]}}, "HSE06": {"clean_slab_over_the_whole_zone": {"highest_filled": -7.37}, "free_adsorbate": {"highest_filled": -8.25}, "with_the_adsorbate_on_the_mesh": {"highest_filled": -7.2, "shares_of_those_on_the_adsorbate": [0.0]}}}, "runs_below": "They are those on the slab with its adsorbate, and any that ran out of memory. The references' had like inputs, and are left out with their warnings. The first steps were stopped after six on purpose, which the DFT code can call a failure.", "run_times": ["relaxations with a learned potential, and not DFT (151 atoms): 36 s on one shared H100.", "search for poses with the learned potential PET-MAD-S 1.6.0 and D3 (151 atoms): 1,026 s on 16 vCPUs (AMD EPYC).", "r²SCAN+rVV10 first steps from several poses in the DFT code, 4 runs (151 atoms): 123 to 467 s each on 8 vCPUs (AMD EPYC).", "r²SCAN+rVV10 relaxation, 4 runs (151 atoms): 52 to 109 s each on 8 vCPUs (AMD EPYC, Intel Xeon).", "r²SCAN+rVV10 single point, 4 runs (151 atoms): 90 to 150 s each on 8 vCPUs (AMD EPYC).", "rev-vdW-DF2 and RPBE single points, 2 runs (151 atoms): 38 to 42 s each on 8 vCPUs (AMD EPYC).", "HSE06 single point, 2 runs (151 atoms): 13 to 21 s each on one H200.", "ωB97M-V single point, 2 runs (151 atoms): 18 s each on one H200."]}